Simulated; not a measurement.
{"formula": "ThRhH6", "space_group": "R-3m", "property": "plasma frequency and Fermi velocity", "method": {"name": "r²SCAN", "program": "The DFT code and BoltzTraP2 26.3.1", "known_error": "In our tests on 28 metals, its plasma frequencies missed the measured ones by 13% in the median and were mostly too high, most of all in the magnets Fe and FeSn, at 1.7 and 2.6 times the measured."}, "notes": ["BoltzTraP2 interpolated the bands from 344 irreducible k-points. The sums over the Fermi surface are at 300 K, without spin–orbit coupling. The plasma frequency is Drude's, unscreened. All electrons are taken to have one mean free path λ, which isn't calculated. Correlations that make electrons heavier are left out."], "values": {"plasma_frequency_eV": 3.57, "rms_fermi_velocity_1e5_m_per_s": 4.13, "resistivity_times_mean_free_path_1e-16_ohm_m2": 16.4, "lowest_plasma_frequency_eV": 3.31, "highest_plasma_frequency_eV": 3.68, "resistivity_times_mean_free_path_along_best_axis_1e-16_ohm_m2": 15.3, "resistivity_times_mean_free_path_along_worst_axis_1e-16_ohm_m2": 19.2}, "structure": {"cell": {"a": 4.497, "c": 11.879}, "sites": [["Th", "3a", 0, 0, 0], ["Rh", "3b", 0, 0, 0.5], ["H", "18h", 0.1549, 0.8451, 0.2447]], "relaxed_in": "r²SCAN", "starting_structure": "a calculated one from the Alexandria database"}, "ground_state": {"method": "r²SCAN", "program": "dft", "energy_above_hull_meV_per_atom": 0, "magnetic_order": "none"}, "notes_on_the_results": {"notes": ["The plasma frequency is 3.68 eV in the ab plane and 3.31 along c, with a root mean square of 3.57. On their own k-mesh, these sums have 0.25 states per eV and atom at the Fermi level.", "The resistivity times λ is 15.3 × 10⁻¹⁶ Ω m² in the ab plane and 19.2 along c, with a harmonic mean of 16.4."]}, "run_times": {"this_property": ["r²SCAN single point with band energies, 2 runs (8 atoms, 9×9×9 k-mesh): 11 s (bands at 146 k-points) and 13 s (bands at 320 k-points) on 4 vCPUs (Intel Xeon).", "r²SCAN single point with band energies (8 atoms, 9×9×9 k-mesh, bands at 344 k-points): 5 s on 16 vCPUs (Intel Xeon).", "BoltzTraP2, band interpolation and Boltzmann transport, 2 runs (8 atoms, 3 bands): 4 s (344 irreducible k-points) and 9 s (146 irreducible k-points) on 4 vCPUs (Intel Xeon).", "Together these used 3.8 vCPU-minutes."]}}